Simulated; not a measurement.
{"formula": "Cr2FeC", "space_group": "Pnma", "property": "magnetic ground state among collinear orders", "method": {"name": "r²SCAN", "program": "dft", "known_error": "On metals of V to Ni other than oxides and halides in our tests, it told rightly whether a magnet has a net moment or is an antiferromagnet in 82 of 96, made strong magnets' net moments 14% too large on average, and gave moments to 13 of 22 that have no magnetic order. Its competing phases and elements may have used any of our builds. Put on one zero, their energies agreed within 0.13 meV per atom in nine of ten, but about one magnetic run in fifty ended in another state."}, "notes": ["The moments are spins alone, and a site's is that within a sphere whose radius is about 0.4 of its atom's shortest bond.", "The polarisation is averaged over about 0.1 eV.", "Moments that are too large can reverse the polarisation's sign, as they do in iron.", "r²SCAN puts the magnetic metals Cr, Fe and Co too low in energy beside many of their compounds, so one that has been made can seem unstable, most of all where that element is among its competing phases.", "In our tests r²SCAN made most magnetic metals' net moments too large, a few by over half. A weak moment can be several times too large, and even a large one may not be real."], "caution": "Some of these results are doubtful; see the notes after them.", "structure": {"cell": {"a": 5.205, "b": 6.686, "c": 4.64}, "sites": [["Cr", "8d", 0.1851, 0.0655, 0.1669], ["Fe", "4c", 0.0387, 0.25, 0.6711], ["C", "4c", 0.372, 0.25, 0.4619]], "relaxed_in": "r²SCAN", "starting_structure": "a calculated one, made by putting other elements into a structure from the Materials Project or the Crystallography Open Database and relaxing it with the learned potential PET-OMat"}, "values": {"magnetic_order": "ferrimagnetic", "kind_of_order_is_decided_in_this_method": true, "net_moment_μB_per_formula_unit": 1.43, "magnetisation_T": 0.41, "site_moments_μB": {"Cr": [1.83, -2.0], "Fe": 1.64}, "spin_polarisation_at_fermi_level_percent": 3, "list_of_orders": [{"order": "the ground state's order (spins opposed in all of the Cr–Cr pairs at 2.47 Å, half of the Cr–Fe pairs at 2.52 Å, half at 2.55 Å and all of the Cr–Cr pairs at 2.57 Å)", "energy_meV_per_magnetic_atom": -113}, {"order": "spins opposed in none of the Cr–Cr pairs at 2.47 Å, none of the Cr–Fe pairs at 2.52 Å, none at 2.55 Å and all of the Cr–Cr pairs at 2.57 Å (1.0 μB on Cr and 2.0 μB on Fe)", "energy_meV_per_magnetic_atom": -41}, {"order": "spins opposed in none of the Cr–Cr pairs at 2.47 Å, all of the Cr–Fe pairs at 2.52 Å, none at 2.55 Å and all of the Cr–Cr pairs at 2.57 Å (1.4 μB on Cr)", "energy_meV_per_magnetic_atom": -32}, {"order": "parallel spins (0.1 μB on Cr and 2.1 μB on Fe)", "energy_meV_per_magnetic_atom": 0}]}, "ground_state": {"method": "r²SCAN", "program": "dft", "energy_above_hull_meV_per_atom": 131}, "notes_on_the_results": {"notes": ["By their coarse meshes of k-points, the list's energies can be several meV off.", "Spins are opposed in all of the Cr–Cr pairs at 2.47 Å and in half of the Cr–Fe pairs at 2.52 Å.", "This is the lowest state found from 73 collinear starts. The list's distances and energies, per Cr or Fe atom, are from rougher runs with fewer k-points, on one structure close to the final one. With the two compared states relaxed and with the full k-points, this state lies 41 meV per Cr or Fe atom below parallel spins. The list leaves out further states, from −18.3 up.", "In its magnetic order, a distortion strains the crystal by up to 0.9% and shifts atoms by up to 0.06 Å, which is averaged out in the structure that is given."]}}